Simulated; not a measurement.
{"formula": "Zr3Sn2Se8", "space_group": "C2/m", "property": "point defect", "of": {"defect": "Sb on Sn's site"}, "method": {"name": "r²SCAN+rVV10 supercell at one k-point, searched from several starting structures in PBEsol, corrected for its size, and set against HSE06's band edges", "program": "VASP 6.6.1, with our DFT code for the band edges and the permittivity, and pydefect 0.10.1 for the correction"}, "notes": ["Charges from +1 to −1 were calculated, in a supercell of 52 atoms whose images lie 10.2 Å apart. There, at one mean-value k-point, away from Γ, VASP relaxed twelve defect structures with PBEsol, and then, with r²SCAN+rVV10, the best at each charge that the defect held. A relaxation stops, often at its first step in the second functional, once it is predicted to gain under 4 meV more in the first or 8 meV in the second, and that gain is counted. One that runs out of steps may have up to 50 meV left. The size correction (after Kumagai and Oba) uses a static permittivity of 35 to 97 by axis."], "caution": "Some of these results are doubtful; see the notes after them.", "values": {"host_band_gap_eV": 0.9, "stable_charges": [1, 0], "transition_levels": [{"charges": "+1/0", "above_valence_band_eV": 0.88, "below_conduction_band_eV": 0.02, "kind": "probably a shallow donor"}], "formation_energy_with_fermi_level_at_valence_band_top_eV": {"+1": -0.03, "0": 0.85}, "formation_energy_with_fermi_level_in_mid_gap_eV": 0.42, "growth_for_these_energies": {"favours_the_defect": "most", "chemical_potentials_from_elements_at_0_K_eV": {"Sb": 0.0, "Sn": -0.49}, "in_equilibrium_with": ["the phases into which the crystal would decompose, in its place", "elemental Sb", "solid ZrSe₂ from the Materials Project", "solid ZrSnSe₃ (structure by analogy)", "solid Sb₂Se₃ from the Materials Project"]}, "unpaired_electrons": {"+1": 0, "0": 1}}, "structure": {"cell": {"a": 14.494, "b": 7.68, "c": 6.749, "beta": 107.25}, "sites": [["Zr", "2a", 0, 0, 0], ["Zr", "4h", 0, 0.2623, 0.5], ["Sn", "4i", 0.2513, 0, 0.8341], ["Se", "4i", 0.1093, 0, 0.3982], ["Se", "4i", 0.3835, 0, 0.5614], ["Se", "8j", 0.1119, 0.2426, 0.9013]], "relaxed_in": "r²SCAN+rVV10", "starting_structure": "a calculated one from the Alexandria database"}, "ground_state": {"method": "r²SCAN+rVV10", "program": "our DFT code", "energy_above_hull_meV_per_atom": 82, "magnetic_order": "none"}, "notes_on_the_results": {"notes": ["Aligned by the mean electrostatic potential, HSE06's valence-band top lies 0.14 eV below r²SCAN+rVV10's, and its conduction-band bottom 0.17 eV above r²SCAN+rVV10's, whose gap is 0.59 eV with the supercell's settings. These values leave out spin–orbit coupling, which hardly changes the ground state's gap. Unless it is said below, a deep level stays put while those edges move, so its depth changes by that edge's shift.", "At a charge of 0 the electron has a wide orbital made of the band's own states, so that electron's energy is counted from the conduction-band bottom, and moves with it from r²SCAN to HSE06.", "At a charge of +1, it has 6 Se at 2.78 to 3.04 Å, where Sn had 6 Se at 2.88 to 3.05 Å. At a charge of 0, with one unpaired electron and 52% of the atoms' spin on one Sb and two Zr, it has 6 Se at 2.82 to 3.28 Å, where Sn had 6 Se at 2.88 to 3.05 Å.", "These energies put the crystal 82 meV per atom above its competing phases of other formulas, so it is taken as level with them, which narrows the chemical potentials' range or fixes them.", "At a charge of −1 the extra electrons spread widely from each of the search's usual starting structures that settled in PBEsol, whose conduction band lies too low. So four distorted starting structures were relaxed again at a k-point where that band lies 0.22 eV higher. The lowest structure that kept those electrons localised gave no such state back at the usual k-point, with its atoms held. A DX centre isn't ruled out.", "With the Fermi level at the valence-band top, the formation energy is 1.90 eV at a charge of −1. By these runs that charge is never stable, and in a larger cell the defect may not keep it.", "With the Fermi level less than 0.03 eV above the valence-band top its energy is below zero, so it would form until it had pushed the Fermi level back. No growth is in equilibrium with so unstable a crystal. Its own atoms' chemical potentials are on average 0.08 eV higher than those that are used, and one element's may be many times that, which would shift the formation energies, but not the levels.", "The level (+1/0) is probably shallow, since nearly all of its depth is the correction for the cell's size. Only the nearest neighbours are listed, so longer bonds may be left out.", "The remaining notes are on the crystal's structure and ground state.", "At its size, the gap in r²SCAN+rVV10 is typically 20 to 40% too narrow, by our tests, and can be under half the real one."], "on_the_method": {"known_error": "Twenty donors' levels were 0.15 eV from measured ones on average, but the seven deeper than 0.1 eV were 0.4 off and the worst 1.4; formation energies were 0.5 eV off for Schottky and Frenkel pairs, nearly all in halides, and a like calculation of neutral oxygen vacancies was 0.8 eV off."}}, "run_times": {"this_property": ["Our DFT code, r²SCAN single point, 2 runs (13 atoms): 13 s (30 k-points) and 20 s (120 k-points) on 4 vCPUs (Intel Xeon).", "Our DFT code, r²SCAN single point with band energies, 2 runs (13 atoms, 72 k-points): 12 s (bands at 37 k-points) and 16 s (bands at 117 k-points) on 16 vCPUs (AMD EPYC).", "Our DFT code, r²SCAN single point with band energies, 2 runs (13 atoms): 17 s (60 k-points, bands at 4 k-points) and 19 s (72 k-points, bands at 17 k-points) on 4 vCPUs.", "Our DFT code, HSE06 single point with band energies (13 atoms, 48 k-points, bands at 3 k-points): 7.1 min on 16 vCPUs (Intel Xeon).", "Our DFT code, r²SCAN DFPT Γ-point phonons, permittivity and Born charges with their ground state (13 atoms, 72 k-points, 252-point k-mesh for the density and further k-points of its own for the field's response): 5.4 min on 16 vCPUs (Intel Xeon).", "pydefect, finite-size charge corrections, 12 runs: 2 to 3 s each on 4 vCPUs (AMD EPYC), summing to 31 s.", "Its runs, timed or not, include those on the perfect crystal, and any on an element, but not those behind its hull of competing phases."]}}